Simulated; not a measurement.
{"formula": "GeSi7", "space_group": "P-43m", "property": "Seebeck coefficient against doping and temperature", "of": {"carriers": "electrons"}, "method": {"name": "Boltzmann equation at a constant relaxation time, on r²SCAN's bands with spin–orbit coupling", "program": "The DFT code and BoltzTraP2 26.3.1", "known_error": "In our tests on 18 doped crystals with gaps under 1 eV in r²SCAN, it missed 76 measured coefficients by 24 μV/K in the median, and nine in ten by under 100."}, "notes": ["BoltzTraP2 interpolated the bands from 187 k-points that symmetry leaves distinct, and misses further points near the edges by about 1 meV.", "Each mass is that of one parabolic band with as many electrons and the same conductivity or Seebeck coefficient. Those are of the electrons alone, and count the undoped crystal's own among them.", "While one sign of carrier conducts, the coefficient depends on how the relaxation time changes with energy, and not on its length. The second set of values has scattering in proportion to the density of states, which in doped crystals missed measurements by more, nearly always falling short, and sometimes had the wrong sign.", "Doping only moves the Fermi level in the static crystal's bands, which is crude at 10²¹ per cm³. Phonon drag and polarons are left out, and whether the crystal can be so doped or so heated isn't calculated."], "caution": "Some of these results are doubtful; see the notes after them.", "values": {"net_doping_per_cm3": [1e+18, 1e+19, 1e+20, 1e+21], "seebeck_coefficient_microvolt_per_K": {"300 K": [-362, -186, -101, -44], "600 K": [-472, -326, -177, -84], "900 K": [7, -353, -241, -120]}, "seebeck_coefficient_with_scattering_by_density_of_states_microvolt_per_K": {"300 K": [-284, -107, -35, -14], "600 K": [-384, -208, -83, -31], "900 K": [-139, -261, -130, -54]}, "conductivity_over_relaxation_time_1e18_per_ohm_m_s": {"300 K": [0.07, 0.65, 5.2, 52], "600 K": [0.061, 0.57, 5.3, 53], "900 K": [0.27, 0.6, 5.3, 54]}, "undoped_seebeck_coefficient_microvolt_per_K": {"300 K": 117, "600 K": 150, "900 K": 120}, "undoped_seebeck_coefficient_with_scattering_by_density_of_states_microvolt_per_K": {"300 K": -499, "600 K": -181, "900 K": -63}, "undoped_conductivity_over_relaxation_time_1e18_per_ohm_m_s": {"300 K": 2.6e-05, "600 K": 0.021, "900 K": 0.28}, "undoped_carriers_of_each_sign_per_cm3": {"300 K": 170000000000000.0, "600 K": 1.5e+17, "900 K": 2.1e+18}, "fermi_level_above_the_conduction_band_bottom_eV": {"300 K": [-0.04, 0.03, 0.15, 0.44], "600 K": [-0.15, -0.03, 0.13, 0.43], "900 K": [-0.23, -0.12, 0.08, 0.41]}, "conductivity_mass_in_electron_masses": {"300 K": [0.4, 0.43, 0.54, 0.54], "600 K": [0.49, 0.5, 0.53, 0.53], "900 K": [0.52, 0.52, 0.53, 0.52]}, "seebeck_mass_in_electron_masses": {"300 K": [0.36, 0.4, 0.79, 1.5], "600 K": [0.59, 0.63, 0.84, 1.5], "900 K": [0.84, 0.85, 0.98, 1.5]}, "highest_power_factor_over_relaxation_time_1e10_W_per_m_K2_s": {"300 K": 10, "600 K": 38, "900 K": 78}, "doping_at_that_power_factor_per_cm3": {"300 K": 1e+21, "600 K": 1e+21, "900 K": 1e+21}, "seebeck_coefficient_at_that_power_factor_microvolt_per_K": {"300 K": -44, "600 K": -84, "900 K": -120}, "with_a_coefficient_of_at_least_100_microvolt_per_K": {"highest_power_factor_over_relaxation_time_1e10_W_per_m_K2_s": {"300 K": 5.4, "600 K": 26}, "doping_at_that_power_factor_per_cm3": {"300 K": 1e+20, "600 K": 5e+20}, "seebeck_coefficient_at_that_power_factor_microvolt_per_K": {"300 K": -100, "600 K": -101}}, "gap_of_these_bands_eV": 0.56}, "structure": {"cell": {"a": 5.469}, "sites": [["Ge", "1a", 0, 0, 0], ["Si", "3c", 0, 0.5, 0.5], ["Si", "4e", 0.2525, 0.2525, 0.2525]], "relaxed_in": "r²SCAN", "starting_structure": "a calculated one from the Materials Project"}, "ground_state": {"method": "r²SCAN", "program": "dft", "energy_above_hull_meV_per_atom": 4, "magnetic_order": "none"}, "notes_on_the_results": {"notes": ["The undoped crystal's own electrons and holes change the coefficient by 10 μV/K or more up to 10¹⁸ per cm³ at 600 K and up to 10¹⁹ at 900 K, and the second set's often at heavier doping and lower temperature too. Those values, of which some even have their sign reversed, hang on the gap, and on giving electrons and holes the same relaxation time. r²SCAN usually makes a gap too narrow. HSE06 gives these bands a gap of 0.94 eV.", "The bands have a gap of 0.56 eV, against a gap of 0.59 eV without spin–orbit coupling.", "Within 0.3 eV of their bottom, the conduction bands have minima at Γ (one valley).", "The undoped values hang on the gap, and the coefficient above all on the assumption that electrons and holes have the same relaxation time. At 300, 600 and 900 K the two sets disagree even in its sign, so the bands alone don't settle it. At 300 K they hold only for a perfect crystal, since a real one's defects can outnumber so few carriers. At 300 K the coefficient can be tens of μV/K off, since the sums count no state over 18 kT from the Fermi level.", "The highest power factor is sought among the dopings of 10¹⁷ to 10²¹ per cm³ that give the coefficient the carriers' own sign, and leave the Fermi level within 0.5 eV of the gap. At 300, 600 and 900 K it is still rising at one of those limits. At 300 and 600 K its coefficient is under 100 μV/K in size, so the carriers' own conduction of heat would leave a poor thermoelectric.", "The remaining notes are on the crystal's structure and ground state.", "At its size, the gap in r²SCAN is typically 20 to 40% too narrow, by our tests, and can be under half the real one."]}, "run_times": {"this_property": ["r²SCAN+SOC single point with band energies (8 atoms, 108 k-points, bands at 19 k-points): 17 s on 4 vCPUs (AMD EPYC).", "r²SCAN+SOC single point with band energies, 3 runs (8 atoms, 108 k-points): from 9 s (bands at 52 k-points) to 12 s (bands at 64 k-points) on 16 vCPUs (AMD EPYC), summing to 31 s.", "BoltzTraP2, band interpolation and Boltzmann transport (8 atoms, 18 bands, 187 irreducible k-points): 7 s on 4 vCPUs (AMD EPYC).", "BoltzTraP2, band interpolation and search for valleys (8 atoms, 18 bands, 187 irreducible k-points): 7 s on 4 vCPUs (AMD EPYC).", "Together these used 10 vCPU-minutes."]}}